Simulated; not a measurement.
{"formula": "LaYMn2Si4", "space_group": "Pm", "property": "Bader charges", "method": {"name": "r²SCAN, with Bader's analysis of the density", "program": "our DFT code", "known_error": "In our tests on over 100 crystals, our DFT code's and VASP's mean charges of an element differed by 0.01 e in the median, and by about 0.3 e at most, in perchlorates, where our DFT code's match a calculation with all the electrons."}, "notes": ["Sites are numbered by element in the order of the structure's list, and are given only where an element's atoms differ by 0.05 e or more.", "A Bader charge is not an oxidation state: in a salt it's usually smaller, and in an alloy it also counts how the atoms share the space.", "Our own script averages the atoms' charges, and gives any maximum of the density on a bond between two like atoms of a non-metal or metalloid to those atoms.", "Electrons between the atoms, as in an electride, count as an atom's unless the density has a maximum there.", "The remaining notes are on the crystal's structure and ground state.", "r²SCAN can give a metal moments that are too large, or that the real one lacks, and can choose the wrong order."], "structure": {"cell": {"a": 4.568, "b": 3.883, "c": 8.445, "beta": 99.49}, "sites": [["La", "1a", 0, 0, 0], ["Y", "1b", 0.1234, 0.5, 0.391], ["Mn", "1a", 0.6688, 0, 0.5786], ["Mn", "1b", 0.4544, 0.5, 0.802], ["Si", "1a", 0.2026, 0, 0.6597], ["Si", "1a", 0.596, 0, 0.2875], ["Si", "1b", 0.5329, 0.5, 0.1133], ["Si", "1b", 0.9193, 0.5, 0.7163]], "relaxed_in": "r²SCAN", "starting_structure": "a calculated one from the Open Quantum Materials Database"}, "values": {"mean_charges_e": {"La": 1.38, "Y": 1.65, "Mn": 0.27, "Si": -0.89}, "charges_of_unlike_sites_e": {"Mn1": 0.23, "Mn2": 0.3, "Si1": -0.81, "Si2": -1.01, "Si3": -1.0, "Si4": -0.75}, "mean_basin_volumes_Å3": {"La": 21.6, "Y": 16.1, "Mn": 13.9, "Si": 20.6}}, "ground_state": {"method": "r²SCAN", "program": "our DFT code", "energy_above_hull_meV_per_atom": 28, "magnetic_order": "antiferromagnetic"}, "run_times": {"this_property": ["Our DFT code, r²SCAN single point with Bader charges (16 atoms, 336 k-points, spin-polarised): 65 s on 16 vCPUs (AMD EPYC)."]}}